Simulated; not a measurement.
{"property": "adsorption energy", "adsorbate": "BuPO3H2", "adsorbate_name": "butylphosphonic acid", "adsorbate_formula": "C4H11O3P", "surface": "bare monoclinic WO₃(001)", "series": ["Adsorption of butyl compounds, BuX, on bare monoclinic WO₃(001), changing the head group X", "Adsorption of BuPO3H2 on bare oxides, changing the oxide"], "definition": "The energy of the slab with one adsorbate, less those of the relaxed clean slab and the free adsorbate, so that a negative one means binding. It has no zero-point, thermal or spin–orbit term.", "method": "Plane-wave PAW DFT, with a dipole correction and Gaussian smearing of 0.01 eV, extrapolated to none. r²SCAN+rVV10 relaxed the slabs at a cutoff of 570 eV with a shifted 2×2 mesh. rev-vdW-DF2, RPBE-D3, HSE06-D3 and ωB97M-V are self-consistent single points on those structures, at 510 eV (570 for ωB97M-V). D3 is the dftd3 library's, with zero damping for RPBE and Becke–Johnson damping for HSE06. The free adsorbate is in a box, at Γ, relaxed from a conformer that the learned potential OrbMol chose. The DFT code's cutoffs are the middle of a smooth edge, and its single points have its search for lower electronic states. The slab's runs have no spin, and that with the adsorbate was tested for a magnetic state.", "slab": "The slab was cut from the bulk crystal, with 4 layers of octahedra, of which the lowest 2 are held. Half of the outer W keep their upright O. Its back is bare and relaxed. Its cell has 96 O and 32 W, and one adsorbate on one side, which is 0.92 per nm².", "search": "The learned potential PET-MAD with D3 and another learned potential proposed poses from 240 starts and 48 further moves. DFT took a few steps in 10 trials, and went on to relax 4. The search was for the whole molecule, and didn't look for its reactions, whose products may lie much lower. Starts were put in contact, so a barrier may lie between the gas and a structure here.", "known_errors": "Against 25 measured energies of small molecules on bare MgO, TiO₂ and ZnO, r²SCAN+rVV10 passed our check. It missed them by 0.12 eV on average (20% of their mean), always binding too strongly, and changes between like cases by 0.08 eV (23%). The other methods' errors in the energies were 9% in rev-vdW-DF2, 17% in RPBE-D3, 24% in HSE06-D3 and 19% in ωB97M-V. None of those adsorbates had P, so this case counts as unchecked. In 76 adsorptions of molecules on silicon and, less often, its oxide and nitride, mostly weak ones, the mean differences from our values corrected to CCSD(T) were 8% (0.05 eV) for r²SCAN+rVV10, 10% for rev-vdW-DF2, 12% for ωB97M-V, 15% for RPBE-D3 and 17% for HSE06-D3. In 70 random cases, two searches that were at least as thorough as this one differed by over 0.05 eV in five (by up to 1.2 eV, or about 50%), and in a sixth only one of them found a minimum with the molecule whole. So a lower structure is missed in a few per cent or more. In 25 cases, 1.3 to 2 times the area moved the energy by 0.02 eV on average (1%), and 0.19 at most. In 27 cases on nine crystalline faces, a slab half as thick again moved it by 0.01 eV on average (1%) and 0.08 at most, but on rutile TiO₂(110) the thickness moved it by up to 0.3 eV (12%).", "notes": ["The crystal's relaxed lattice is up to 2.5% from the measured one (Acta Cryst. B 25, 1420), and the slab's W planes lie 3 to 4% further apart than in that relaxed crystal."], "adsorption_energy_eV": {"r²SCAN+rVV10": -2.48, "rev-vdW-DF2": -2.12, "RPBE-D3": -1.83, "HSE06-D3": -2.37, "ωB97M-V": -2.46}, "agreement": "The 5 functionals agree on the sign. They span 0.65 eV, or 26% of r²SCAN+rVV10's value.", "log10_of_the_desorption_rate_per_s": {"about": "Only an estimate, which takes the binding energy for the barrier. Its prefactor of 1e16 per second is assumed, and could be off by two or three powers of ten. Each 0.1 eV of error in the energy is about another, and r²SCAN+rVV10 mostly binds too strongly, so the true rate is probably higher, and may lie outside the range. A reaction may come first.", "150 °C": {"r²SCAN+rVV10": -14, "range_over_the_functionals": [-14, -6]}, "300 °C": {"r²SCAN+rVV10": -6, "range_over_the_functionals": [-6, 0]}}, "in_r²SCAN+rVV10": {"geometry": {"about": "A bond here is a distance within 0.4 Å of the sum of two covalent radii, or 0.3 Å with H.", "binding": "1 of its O is bonded to 1 W of the surface. It donates 2 hydrogen bonds.", "bonds_to_the_surface": {"adsorbate O (which had bonds to 1 P) to surface W (which had bonds to 5 O)": {"ang": [2.12], "bond_index_ICOBI": [0.37]}}, "hydrogen_bonds_ang": [{"adsorbate O–H···O": 1.69}, {"adsorbate O–H···O": 1.71}], "height_of_its_lowest_O_over_the_outermost_O_ang": -0.19, "its_most_changed_bonds_free_and_adsorbed_ang": {"P–O": [[1.604, 1.56], [1.468, 1.504], [1.601, 1.568]], "O–H": [[0.964, 0.989], [0.963, 0.988]]}, "largest_move_in_the_slab_but_for_H_ang": {"O": 0.49}, "shortest_distance_to_its_periodic_images_ang": 2.81}, "parts_of_the_energy_eV": {"straining_the_slab": 0.52, "straining_the_adsorbate": 0.24, "between_its_periodic_images_without_the_slab": -0.01, "joining_the_two_in_those_shapes": -3.23}, "rVV10's_term_within_the_whole_eV": -0.63, "bader_charges_e": {"net_on_the_adsorbate's_atoms": 0.11, "at_its_closest_bonds_before_and_after": {"adsorbate O (which had bonds to 1 P)": [-1.54, -1.52], "surface W (which had bonds to 5 O)": [3.13, 3.21]}}, "dipole_of_the_free_adsorbate_debye": 1.45, "shift_of_the_vacuum_level_on_adsorption_eV": -0.8, "structure": {"about": "In Å, from the slab's nearest atom, with z along the outward normal.", "cell_ang": [[10.416, 0.0, 0.0], [-0.042, 10.416, 0.0], [0.0, 0.0, 40.0]], "adsorbate": ["C -7.52 -2.20 1.17", "C -6.31 -1.87 2.03", "C -5.01 -2.36 1.41", "C -3.77 -1.72 2.04", "P -2.25 -2.28 1.29", "O -2.21 -2.08 -0.20", "O -1.06 -1.49 1.95", "O -2.12 -3.77 1.71", "H -7.49 -1.59 0.25", "H -7.54 -3.26 0.89", "H -8.46 -1.97 1.66", "H -6.43 -2.32 3.02", "H -6.26 -0.78 2.18", "H -4.95 -3.45 1.49", "H -5.01 -2.13 0.34", "H -3.79 -0.64 1.92", "H -3.70 -1.93 3.11", "H -0.62 -0.88 1.30", "H -1.44 -4.25 1.19"], "nearest_atoms_of_the_slab": ["O 0.00 0.00 0.00", "O -0.34 -4.78 -0.01", "W -2.60 -2.15 -2.28", "O -5.13 -5.25 -0.03", "O -5.48 0.39 0.02", "O -4.05 -1.08 -1.85", "O -1.39 -0.74 -2.30", "O -3.64 -3.72 -1.76", "O -1.07 -3.39 -2.25", "O -6.61 -0.81 -2.20", "W -7.66 -2.32 -2.36", "O -6.29 -3.40 -1.76", "O -8.87 -3.65 -1.66", "O -9.17 -1.15 -2.13", "W 0.03 -4.75 -1.68", "W -5.19 0.47 -1.65", "W 0.13 0.30 -1.68", "W -5.04 -4.92 -1.69", "O -1.36 -6.05 -2.23", "O -2.86 -2.27 -4.00"]}}, "orbital_levels_from_the_vacuum_eV": {"about": "A thin slab's edges differ from a thick crystal's, and may be those of either face. An empty level within 1.2 eV of the vacuum is left out.", "r²SCAN+rVV10": {"clean_slab_over_the_whole_zone": {"highest_filled": -8.24, "lowest_empty": -6.9}, "free_adsorbate": {"highest_filled": -7.17}, "clean_slab_on_the_mesh": {"highest_filled": -8.37, "lowest_empty": -6.31}, "with_the_adsorbate_on_the_mesh": {"highest_filled": -7.57, "lowest_empty": -5.51, "shares_of_those_on_the_adsorbate": [0.0, 0.0]}}, "HSE06": {"clean_slab_over_the_whole_zone": {"highest_filled": -8.99, "lowest_empty": -6.78}, "free_adsorbate": {"highest_filled": -8.02}, "clean_slab_on_the_mesh": {"highest_filled": -9.12, "lowest_empty": -6.17}, "with_the_adsorbate_on_the_mesh": {"highest_filled": -8.33, "lowest_empty": -5.37, "shares_of_those_on_the_adsorbate": [0.0, 0.0]}}}, "runs_below": "They are those on the slab with its adsorbate, and any that ran out of memory. The references' had like inputs, and are left out with their warnings. The first steps were stopped after six on purpose, which the DFT code can call a failure.", "run_times": ["relaxations with a learned potential, and not DFT (147 atoms): 44 s on one shared H100.", "search for poses with the learned potential PET-MAD-S 1.6.0 and D3 (147 atoms): 1,844 s on 16 vCPUs (AMD EPYC).", "r²SCAN+rVV10 first steps from several poses in the DFT code, 3 runs (147 atoms): 1,275 to 2,498 s each on 8 vCPUs (AMD EPYC, Intel Xeon).", "r²SCAN+rVV10 relaxation, 4 runs (147 atoms): 439 to 777 s each on 8 vCPUs (AMD EPYC, Intel Xeon).", "r²SCAN+rVV10 single point, 2 runs (147 atoms): 409 to 564 s each on 16 vCPUs (AMD EPYC).", "rev-vdW-DF2 and RPBE single points (147 atoms): 132 s on 8 vCPUs (AMD EPYC).", "HSE06 single point (147 atoms): 2,668 s on 16 vCPUs (Intel Xeon).", "run in the DFT code that needed more memory, 2 runs: 2,785 to 4,254 s each on 16 vCPUs (Intel Xeon).", "ωB97M-V single point (147 atoms): 5,301 s on 32 vCPUs (Intel Xeon)."]}